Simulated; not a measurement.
{"formula": "Cr4SnGeN2", "space_group": "P-6m2", "property": "relaxed structure and formation energy", "method": {"name": "r²SCAN", "program": "dft", "known_error": "On magnetic metals in our tests, it missed measured formation enthalpies by 0.08 eV per atom and volumes by 2% on average. Its competing phases and elements may have used any of our builds. Put on one zero, their energies agreed within 0.13 meV per atom in nine of ten, but about one magnetic run in fifty ended in another state."}, "notes": ["A learned potential took the relaxation's first steps, and DFT finished it. No distortion of lower symmetry was looked for, except any that an order of spins or orbitals brings, so the crystal may be unstable against one.", "The values with spin–orbit coupling rest on a further run, with no atom moved and the spins started along c. All the others leave it out.", "The hull is built from a list of measured and predicted phases of these elements, in the same method. Most of those were relaxed by a learned potential and then loosely by DFT, which in a few left the potential's cell as it was.", "In our tests the cohesive energies of 22 transition metals missed by 0.4 eV per atom on average, and a compound carries its elements' errors in proportion.", "The states at the Fermi level are averaged over about 0.1 eV.", "A label such as Cr1 counts that element's sites, in the structure's order.", "Our list of phases has no other structure of this formula, so none was compared.", "r²SCAN can give a metal moments that are too large, or that the real one lacks, and can choose the wrong order.", "r²SCAN's large moments on Cr made several metals' volumes over 5% too large in our tests.", "r²SCAN puts the magnetic metals Cr, Fe and Co too low in energy beside many of their compounds, so this crystal's energy above the hull may be too high."], "values": {"formation_energy_eV_per_atom": -0.315, "energy_above_hull_meV_per_atom": 120, "cohesive_energy_eV_per_atom": 4.15, "band_gap_eV": 0.0, "states_at_fermi_level_per_eV_per_atom": 0.13, "unenhanced_sommerfeld_coefficient_mJ_per_K2_per_mol_of_atoms": 0.32, "density_g_per_cm3": 7.0, "volume_Å3_per_atom": 12.66, "magnetic_order": "antiferromagnetic", "kind_of_order_is_decided_in_this_method": true, "net_moment_μB_per_formula_unit": 0.0, "formation_energy_with_spin_orbit_eV_per_atom": -0.315, "band_gap_with_spin_orbit_eV": 0.0, "states_at_fermi_level_with_spin_orbit_per_eV_per_atom": 0.14, "dimensions_of_bonding": 3, "is_polar": false, "nearest_neighbours_Å": {"Cr–N": 1.99, "Cr–Ge": 2.63, "Cr–Sn": 2.86}, "neighbours": {"Cr1": "3 N at 2.10 Å, 3 Ge at 2.63 Å and 9 Cr (3 at 2.70 and 6 at 3.06 Å)", "Cr2": "3 N at 1.99 Å, 9 Cr (3 at 2.70 and 6 at 3.06 Å) and 3 Sn at 2.86 Å", "Sn": "6 Cr at 2.86 Å and 6 Sn at 3.06 Å [anticuboctahedron]", "Ge": "6 Cr at 2.63 Å and 6 Ge at 3.06 Å [distorted anticuboctahedron]", "N": "6 Cr (3 at 1.99 and 3 at 2.10 Å) [NCr₆ octahedron, angles 83 to 101°]"}, "lowest_mixture_of_other_formulas": [{"formula": "CrN", "space_group": "Fm-3m", "share_of_atoms": 0.5, "formation_energy_eV_per_atom": -0.862, "structure_is_from": "the Materials Project"}, {"formula": "Cr5Ge3", "space_group": "I4/mcm", "share_of_atoms": 0.333, "formation_energy_eV_per_atom": -0.012, "structure_is_from": "the Materials Project"}, {"formula": "Sn", "share_of_atoms": 0.125}, {"formula": "Cr", "share_of_atoms": 0.042}], "energy_above_that_mixture_meV_per_atom": 120}, "structure": {"cell": {"a": 3.061, "c": 12.484}, "sites": [["Cr", "2g", 0, 0, 0.3441], ["Cr", "2h", "1/3", "2/3", 0.1801], ["Sn", "1a", 0, 0, 0], ["Ge", "1d", "1/3", "2/3", 0.5], ["N", "2i", "2/3", "1/3", 0.2533]], "relaxed_in": "r²SCAN", "before_relaxation": {"source": "a calculated one from the Open Quantum Materials Database", "space_group": "P-6m2", "cell": {"a": 3.052, "c": 12.109}, "sites": [["Cr", "2g", 0, 0, 0.3407], ["Cr", "2h", "1/3", "2/3", 0.1844], ["Sn", "1a", 0, 0, 0], ["Ge", "1d", "1/3", "2/3", 0.5], ["N", "2i", "2/3", "1/3", 0.2554]]}}, "notes_on_the_results": {"notes": ["Through its 3 N, each Cr shares edges with 3 Cr, and corners with 9 Cr (Cr–N–Cr 94 to 175°). That count leaves out Sn and Ge.", "The formation energy is relative to antiferromagnetic bcc Cr, grey Sn, diamond Ge and N₂ molecules.", "Its electrons could fill whole bands, but these overlap the next by at least 1.80 eV."]}, "run_times": {"relaxation_and_ground_state": ["The learned potential PET-OMat, first guess at the structure, which DFT may not use (8 atoms): 10 s on 4 vCPUs (Intel Xeon).", "r²SCAN single point, 21 runs: from 10 s (8 atoms, 432 k-points, light settings) to 64 s (8 atoms, 1,024 k-points, spin-polarised) on 4 vCPUs, summing to 10 min.", "r²SCAN single point, 12 runs (spin-polarised): from 6 s (16 atoms, 216 k-points, light settings) to 23 s (16 atoms, 288 k-points, light settings) on 16 vCPUs, summing to 2.5 min.", "r²SCAN relaxation, 9 runs (spin-polarised): from 8 s (8 atoms, 432 k-points, 5 steps) to 50 s (16 atoms, 512 k-points, 5 steps) on 16 vCPUs, summing to 3.0 min.", "r²SCAN single point with band energies (8 atoms, 1,024 k-points, bands at 282 k-points, spin-polarised): 20 s on 16 vCPUs (AMD EPYC).", "r²SCAN single point with density of states (8 atoms, 300 k-points, 2,400-point k-mesh for the density of states, spin-polarised): 23 s on 16 vCPUs (Intel Xeon).", "r²SCAN+SOC single point with density of states (8 atoms, 300 k-points, 2,400-point k-mesh for the density of states): 35 s on 16 vCPUs (AMD EPYC).", "Together these used 2.5 vCPU-hours."]}}